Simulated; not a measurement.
{"material": "amorphous Hf₈₇Al₈Si₅ oxide", "family": "amorphous high-κ oxides", "design": {"base": "Hf", "second": "Si", "second_percent": 5, "third": "Al", "third_percent": 8, "fourth": null, "fourth_percent": 0, "nitrogen": 0}, "nominal_atomic_percent": {"Al": 2.7, "Hf": 29.39, "O": 66.22, "Si": 1.69}, "method": "One cell of this glass, which learned potentials quenched from the melt and DFT then relaxed. One cell's values scatter about the glass's. Springs kept the hot anions from pairing. So fast a quench leaves more disorder than a real glass has, and the composition may really crystallise or unmix. VASP then calculated the cells in r²SCAN+rVV10 at one k-point, without spin. A cell counts as relaxed if no force is over 0.15 eV/Å. A learned potential proposes how the ions follow a strain or a field, and directions in which it slides are pinned. That can leave one cell's modulus a fifth too high. The moduli are Voigt's averages, an upper bound. Neighbours are counted within 1.32 times the cation's usual distance to its three nearest anions, and their means are over the cations. The mean bond length averages each kind of bond's median. The formation energy is from the elements' crystals and molecules, whose runs had their own cutoff and k-meshes, with no correction. The electrons' responses are plain r²SCAN's. The spectrum is of independent electrons on a finer mesh, with the empty bands raised by HSE06's shift. Tauc's line is fitted where α is 30,000 to 200,000 per cm, and no gap is given where it ends well below the cells' lowest transitions. The index is at 633 nm, from ε∞ in a finite field, with that spectrum's dispersion.", "check_against_measurements": {"summary": "Against measurements on dense films and bulk glasses of oxides and oxynitrides, this method's mean error, and its root-mean-square error in a change, were: density 1% low and 5% (45 cases); Young's modulus 18% low and 21% (29 cases); index 1% high and 3% (34 cases); dielectric constant κ 3% low and 37% (76 cases); Tauc gap 13% low and 23% (31 cases, and 1 with no value). Over amorphous materials of all sorts, they were 1% high and 2% for 50 bond lengths, and 1% high and 13% for 53 coordination numbers. No formation energy or thermal conductivity was compared.", "properties": {"density": {"bar": "met", "least_change_taken_as_resolved": "12%"}, "Young's modulus": {"bar": "missed, with an error in a change of 21% (23% among films), against a bar of 11% and 64% for predicting no change", "least_change_taken_as_resolved": "26%"}, "refractive index": {"bar": "missed, with an error in a change of 4.1% among films, against a bar of 3.5% and 19% for predicting no change", "least_change_taken_as_resolved": "7%"}, "dielectric constant κ": {"bar": "missed, with an error in a change of 37% (45% among films), against a bar of 15% and 90% for predicting no change", "least_change_taken_as_resolved": "57%"}, "Tauc gap": {"bar": "missed, with an error in a change of 23%, against a bar of 9% and 39% for predicting no change", "least_change_taken_as_resolved": "26%"}, "mean bond length": {"bar": "missed, with an error in a change of 2.7% among films, against a bar of 2% and 22% for predicting no change", "least_change_taken_as_resolved": "4%"}, "mean coordination number": {"bar": "missed, with an error in a change of 13% (15% among films), against a bar of 10% and 69% for predicting no change", "least_change_taken_as_resolved": "17%"}}}, "atoms_in_the_cell": {"Al": 4, "Hf": 29, "O": 66, "Si": 1}, "density_g_per_cm3": 8.833, "youngs_modulus_gpa": 156.243, "mean_coordination": 6.235, "mean_bond_length_angstrom": 2.085, "formation_energy_ev_per_atom": -3.655, "bulk_modulus_gpa": 136.197, "shear_modulus_gpa": 59.689, "failures": [], "structure_from_the_learned_potential": {"cubic_cell_side_angstrom": 10.672, "positions_angstrom": {"Al": [[4.59, 7.05, 5.73], [3.963, 0.242, 2.662], [3.588, 10.436, 10.274], [1.395, 9.202, 1.949]], "Hf": [[10.614, 7.303, 6.933], [7.173, 7.62, 7.262], [3.528, 7.614, 8.604], [9.066, 1.337, 6.985], [7.124, 3.871, 6.159], [9.9, 1.69, 1.916], [0.589, 6.365, 2.184], [9.783, 9.394, 4.234], [1.996, 2.076, 7.905], [5.886, 9.643, 4.84], [5.124, 4.498, 2.908], [8.288, 1.746, 9.897], [9.853, 4.211, 4.491], [5.651, 0.495, 7.634], [2.22, 5.341, 5.15], [5.95, 4.775, 8.885], [3.631, 7.523, 2.781], [3.121, 5.023, 10.543], [7.211, 9.961, 1.894], [0.54, 10.243, 9.573], [10.453, 4.321, 9.679], [2.068, 3.255, 2.513], [7.82, 6.89, 3.978], [5.299, 2.269, 0.303], [5.857, 7.368, 0.362], [8.162, 4.712, 1.533], [8.915, 7.335, 9.909], [4.264, 2.708, 5.711], [2.453, 9.274, 6.227]], "O": [[3.378, 3.877, 4.082], [2.249, 6.234, 9.291], [8.978, 3.25, 2.93], [4.059, 0.762, 1.031], [5.224, 4.077, 6.988], [1.801, 9.991, 0.433], [10.578, 8.304, 2.553], [6.407, 3.508, 1.606], [4.723, 6.182, 9.714], [2.401, 3.478, 6.337], [4.102, 8.653, 4.933], [0.58, 2.314, 4.101], [0.221, 0.933, 7.89], [7.969, 0.436, 8.466], [2.941, 1.406, 3.562], [2.99, 9.474, 2.775], [6.931, 1.95, 6.816], [1.499, 4.743, 1.08], [0.745, 10.531, 3.369], [2.392, 0.542, 9.159], [8.942, 0.051, 2.607], [3.964, 1.768, 7.478], [6.725, 3.025, 9.583], [6.613, 9.55, 6.724], [10.277, 8.63, 10.227], [3.872, 3.395, 1.581], [8.088, 5.166, 4.982], [1.936, 0.529, 5.766], [5.11, 0.629, 9.543], [6.737, 5.837, 2.624], [4.357, 6.09, 4.256], [5.887, 3.468, 4.549], [9.045, 8.088, 7.916], [5.127, 7.001, 7.419], [4.341, 3.643, 9.732], [4.236, 8.687, 10.214], [6.33, 7.406, 5.286], [9.893, 0.72, 0.021], [4.288, 5.996, 1.501], [1.08, 1.975, 1.471], [0.308, 5.546, 5.861], [0.656, 8.673, 5.485], [5.449, 8.386, 2.092], [7.168, 5.647, 10.565], [3.91, 9.467, 7.584], [7.362, 5.442, 7.548], [7.076, 0.969, 0.73], [1.421, 8.617, 7.957], [1.951, 6.828, 3.766], [10.115, 5.966, 8.62], [9.096, 3.056, 5.923], [9.249, 3.225, 0.486], [9.368, 2.989, 8.611], [9.768, 5.819, 0.52], [2.071, 7.527, 1.399], [7.645, 8.991, 3.752], [1.554, 3.503, 9.252], [5.676, 0.087, 3.109], [5.011, 0.642, 5.558], [0.938, 4.676, 3.501], [9.08, 7.663, 5.421], [7.718, 8.293, 0.857], [9.264, 0.12, 5.494], [2.831, 6.913, 6.4], [6.906, 7.821, 9.231], [9.359, 5.856, 3.001]], "Si": [[1.493, 0.988, 4.271]]}}, "structure_relaxed_by_dft": {"cubic_cell_side_angstrom": 10.618, "positions_angstrom": {"Al": [[4.567, 6.998, 5.717], [3.942, 0.252, 2.666], [3.559, 10.38, 10.245], [1.375, 9.166, 1.939]], "Hf": [[10.569, 7.255, 6.92], [7.167, 7.58, 7.209], [3.506, 7.574, 8.572], [9.014, 1.34, 6.95], [7.085, 3.854, 6.109], [9.851, 1.663, 1.918], [0.585, 6.336, 2.164], [9.733, 9.334, 4.225], [1.989, 2.058, 7.858], [5.851, 9.577, 4.804], [5.091, 4.468, 2.874], [8.258, 1.738, 9.849], [9.804, 4.201, 4.468], [5.618, 0.473, 7.599], [2.216, 5.305, 5.13], [5.921, 4.77, 8.822], [3.606, 7.491, 2.791], [3.084, 4.962, 10.449], [7.167, 9.915, 1.883], [0.545, 10.171, 9.511], [10.42, 4.307, 9.64], [2.053, 3.246, 2.479], [7.773, 6.867, 3.928], [5.273, 2.256, 0.28], [5.819, 7.307, 0.384], [8.127, 4.674, 1.526], [8.863, 7.305, 9.872], [4.246, 2.669, 5.658], [2.448, 9.246, 6.203]], "O": [[3.356, 3.855, 4.035], [2.198, 6.203, 9.233], [8.92, 3.229, 2.912], [4.033, 0.772, 1.039], [5.188, 4.078, 6.924], [1.817, 9.938, 0.424], [10.512, 8.27, 2.553], [6.379, 3.482, 1.587], [4.673, 6.144, 9.674], [2.375, 3.454, 6.288], [4.063, 8.588, 4.913], [0.554, 2.324, 4.073], [0.213, 0.898, 7.85], [7.907, 0.436, 8.417], [2.928, 1.416, 3.565], [2.964, 9.44, 2.784], [6.879, 1.928, 6.745], [1.46, 4.715, 1.049], [0.733, 10.493, 3.346], [2.386, 0.54, 9.106], [8.896, 0.034, 2.596], [3.955, 1.773, 7.444], [6.708, 3.019, 9.507], [6.599, 9.5, 6.671], [10.249, 8.569, 10.232], [3.844, 3.385, 1.528], [8.025, 5.14, 4.922], [1.914, 0.559, 5.761], [5.086, 0.615, 9.507], [6.686, 5.817, 2.585], [4.322, 6.04, 4.255], [5.854, 3.428, 4.5], [9.022, 8.083, 7.905], [5.115, 6.956, 7.394], [4.332, 3.613, 9.641], [4.223, 8.639, 10.194], [6.288, 7.36, 5.244], [9.846, 0.699, 0.027], [4.254, 5.964, 1.505], [1.089, 1.936, 1.459], [0.297, 5.516, 5.827], [0.658, 8.637, 5.476], [5.437, 8.347, 2.129], [7.126, 5.61, 10.504], [3.916, 9.425, 7.559], [7.351, 5.419, 7.496], [7.045, 0.974, 0.73], [1.426, 8.584, 7.94], [1.927, 6.808, 3.76], [10.057, 5.933, 8.565], [9.054, 3.06, 5.906], [9.223, 3.207, 0.479], [9.364, 2.962, 8.56], [9.713, 5.785, 0.513], [2.06, 7.503, 1.397], [7.617, 8.953, 3.744], [1.588, 3.501, 9.214], [5.656, 0.106, 3.095], [4.945, 0.614, 5.518], [0.938, 4.666, 3.473], [9.01, 7.612, 5.434], [7.678, 8.23, 0.869], [9.263, 0.16, 5.441], [2.811, 6.876, 6.393], [6.866, 7.767, 9.182], [9.311, 5.833, 2.977]], "Si": [[1.471, 1.003, 4.26]]}}, "run_times": ["melt and quench on the learned potential PET-MAD-S 1.6 (with VASP's single points, to correct its pressure), 6 runs (98 to 101 atoms): 6,423 to 7,431 s each on 4 vCPUs (AMD EPYC).", "r²SCAN+rVV10 relaxation in VASP, 6 runs (98 to 101 atoms): 412 to 856 s each on 16 vCPUs (AMD EPYC).", "r²SCAN response to a field in VASP, 4 runs (98 to 101 atoms): 1,271 to 1,674 s each on 16 vCPUs (AMD EPYC).", "r²SCAN+rVV10 force constants in VASP, 4 runs (98 to 101 atoms): 509 to 1,055 s each on 16 vCPUs (AMD EPYC).", "r²SCAN+rVV10 elastic constants in VASP, 5 runs (98 to 101 atoms): 770 to 1,410 s each on 16 vCPUs (AMD EPYC, Intel Xeon).", "HSE06 levels in VASP, 4 runs (98 to 101 atoms): 149 to 354 s each on 16 vCPUs (AMD EPYC, Intel Xeon).", "r²SCAN optical spectrum in VASP, 4 runs (98 to 101 atoms): 462 to 948 s each on 16 vCPUs (AMD EPYC).", "r²SCAN+rVV10 elastic constants in VASP, with no result: 1,170 s on 16 vCPUs (AMD EPYC)."]}